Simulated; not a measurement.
{"series": "In in place of Ga at the dislocations of GaSb", "what_changes": "the dislocation", "about": "These values are gathered from the members' own records, and the series may have further members that aren't given here. A pair of members is compared in the methods that have both. The methods disagree on it if two put it in opposite orders, each by more than any stated margin, and it's otherwise too close to tell if one is within that margin. Signs are counted likewise. A percentage is null where the mean size is within the margin. Agreement between methods doesn't show that they're right.", "quantities": [{"quantity": "the binding energy at the best place found, with the Fermi level at mid-gap unless a note says otherwise, in eV (positive for attraction)", "methods_and_checks": ["Plane-wave PAW DFT, on periodic arrays of dislocations 1 to 4 nm apart. r²SCAN relaxed the structures, and the other methods are single points. This kind of calculation missed its small check against measurements. In Si, r²SCAN binds neutral O 44% and neutral B 90% more strongly than measured, and neutral Au 53% more weakly, though measurements average over sites. A weaker check of sites, mostly against images of nitride alloys, passed with 9 of 10: in eight cases in GaN, AlN and diamond (four from one experiment) r²SCAN puts the solute on the observed side of the core, as its size alone would, and in GaN it picks the dislocation that gathers more Al, but not the one that gathers more Mg. Binding energies in other hosts, and the charge levels, are unchecked."], "members": [{"member": "90° Shockley partial (Ga core; double period)", "note": "Its record lists doubts.", "r²SCAN": 0.2, "HSE06": 0.2, "dielectric-dependent r²SCAN hybrid": 0.21}, {"member": "90° Shockley partial (Sb core; double period)", "note": "In r²SCAN the clean cell would itself take up charge at that Fermi level, so the neutral line isn't the true reference there. Its record lists other doubts.", "r²SCAN": 0.25, "HSE06": 0.24, "dielectric-dependent r²SCAN hybrid": 0.26}, {"member": "30° Shockley partial (Ga core)", "note": "Its record lists doubts.", "r²SCAN": 0.17, "HSE06": 0.16, "dielectric-dependent r²SCAN hybrid": 0.17}, {"member": "30° Shockley partial (Sb core)", "note": "Its record lists doubts.", "r²SCAN": 0.18, "HSE06": 0.18, "dielectric-dependent r²SCAN hybrid": 0.19}], "agreement": {"margin": 0.03, "all methods": {"on_each_member's_sign": {"agree": 4, "disagree": 0}, "on_each_pair's_order": {"agree": 3, "disagree": 0, "too_close_to_tell": 3}}, "HSE06 against r²SCAN": {"on_each_member's_sign": {"agree": 4, "disagree": 0}, "on_each_pair's_order": {"agree": 3, "disagree": 0, "too_close_to_tell": 3}, "mean_difference": -0.005, "mean_absolute_difference_as_percent_of_the_mean_size": 2.5, "mean_absolute_difference_in_changes_between_members_as_percent_of_their_mean_size": 15.4}, "dielectric-dependent r²SCAN hybrid against r²SCAN": {"on_each_member's_sign": {"agree": 4, "disagree": 0}, "on_each_pair's_order": {"agree": 3, "disagree": 0, "too_close_to_tell": 3}, "mean_difference": 0.0075, "mean_absolute_difference_as_percent_of_the_mean_size": 3.8, "mean_absolute_difference_in_changes_between_members_as_percent_of_their_mean_size": 11.5}}}]}